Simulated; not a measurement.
{"material": "amorphous Zr₈₀B₂₀", "nominal_atomic_percent": {"B": 20.0, "Zr": 80.0}, "how_its_cells_were_made": "The learned potential PET-MAD-S 1.6 cooled 6 melts of about 100 atoms (starting temperature 3700 to 4300 K) at 100 to 320 K/ps, with its pressure corrected to DFT's, to 45% of their starting temperature, and then to 300 K in a few ps. VASP, in r²SCAN at one k-point, without spin, then relaxed each glass's atoms and volume at 0 K. So fast a quench leaves more disorder than a real glass has, and the composition may really crystallise or unmix.", "cell": "Number 6 of 6. One cell's values scatter about the glass's.", "atoms_in_the_cell": {"B": 20, "Zr": 80}, "structure": {"method": "A learned potential's quench, relaxed in r²SCAN by VASP.", "cubic_cell_side_angstrom": 12.562, "positions_angstrom": {"B": [[7.19, 5.57, 9.87], [7.34, 10.17, 4.86], [9.44, 1.95, 11.84], [7.02, 7.22, 10.07], [5.88, 5.8, 5.99], [0.53, 1.37, 2.65], [1.21, 5.8, 10.48], [2.89, 11.95, 7.25], [9.22, 4.25, 4.69], [5.67, 4.61, 4.78], [1.57, 0.45, 3.67], [6.78, 5.42, 1.48], [0.44, 11.46, 0.19], [4.96, 9.27, 8.33], [9.35, 5.67, 5.64], [10.9, 11.52, 8.42], [3.93, 8.22, 0.01], [10.53, 8.13, 12.49], [10.5, 9.18, 11.12], [9.48, 0.26, 11.9]], "Zr": [[0.54, 0.06, 7.84], [5.24, 6.57, 8.42], [5.14, 10.36, 1.17], [1.6, 0.47, 10.94], [8.9, 3.69, 9.84], [8.96, 6.37, 1.22], [1.09, 2.99, 7.64], [8.16, 8.73, 12.02], [2.98, 10.66, 9.1], [10.37, 10.78, 0.45], [8.28, 6.31, 7.75], [2.85, 7.76, 10.18], [7.26, 3.53, 12.53], [11.33, 6.69, 6.84], [5.39, 7.36, 1.8], [2.34, 0.59, 1.18], [10.75, 3.78, 6.49], [11.06, 2.94, 3.13], [7.78, 9.28, 2.58], [4.63, 0.12, 11.46], [11.76, 1.01, 0.51], [1.73, 11.0, 5.39], [6.83, 12.17, 3.66], [0.53, 9.28, 7.71], [12.36, 10.79, 10.42], [4.05, 4.06, 6.64], [7.45, 3.93, 6.38], [10.48, 3.8, 0.12], [3.97, 6.49, 4.59], [9.15, 11.2, 10.1], [5.4, 9.05, 10.87], [0.23, 8.76, 0.54], [9.28, 8.48, 5.42], [3.78, 12.02, 3.42], [6.27, 8.26, 6.06], [1.6, 6.05, 7.95], [2.69, 8.88, 2.41], [5.11, 11.32, 6.43], [6.06, 11.54, 9.18], [9.38, 6.63, 10.73], [0.63, 8.05, 4.72], [3.68, 1.31, 8.67], [7.38, 11.56, 0.08], [8.39, 11.27, 6.72], [11.36, 10.75, 5.83], [2.81, 1.23, 5.87], [7.42, 9.02, 8.57], [10.29, 9.08, 8.56], [11.54, 5.03, 9.45], [5.54, 1.46, 1.58], [3.34, 4.67, 9.85], [1.33, 6.15, 2.62], [12.26, 1.15, 5.06], [9.7, 1.13, 7.82], [8.83, 1.18, 1.55], [10.8, 8.66, 2.66], [2.56, 2.67, 3.53], [0.11, 11.33, 2.63], [10.89, 5.86, 3.74], [5.92, 3.54, 9.35], [1.04, 3.45, 1.26], [5.6, 6.01, 11.67], [4.72, 4.47, 2.32], [5.52, 2.17, 4.58], [2.51, 6.2, 0.13], [8.94, 1.61, 4.98], [3.88, 2.99, 12.09], [7.44, 6.22, 4.14], [3.25, 8.54, 6.72], [7.78, 3.65, 2.87], [11.1, 1.31, 10.06], [0.84, 3.4, 10.94], [7.59, 1.2, 10.5], [9.6, 11.34, 3.69], [4.95, 9.45, 4.05], [12.41, 7.78, 10.27], [12.03, 5.96, 0.0], [0.87, 4.78, 5.21], [2.53, 10.25, 12.2], [6.6, 1.29, 7.23]]}}, "density": {"method": "The volume that VASP's r²SCAN gave after the learned potential's quench.", "known_error": "Against 31 measured amorphous metals it was 3% high on average, and its root-mean-square error in a change was 9%.", "g_per_cm3": 6.29}, "resistivity": {"method": "Calculated by the Kubo–Greenwood formula, in r²SCAN without spin, by our plane-wave PAW DFT code, at 500 eV on a shifted 3×3×3 mesh. The formula's delta function is broadened to a half-width of 0.1 eV at 1/e of its height. The conductivity is averaged over the axes. The structure is VASP's relaxed one, with no thermal motion, so the temperature enters only by the Fermi function. Spin–orbit coupling, localisation beyond the cell, and a real sample's impurities, voids and surfaces are left out.", "known_error": "It narrowly missed our bar on 93 measured amorphous metals with under 40% of Mn, Fe and Co. It was about 10% low on average, and the root-mean-square error of the logarithm was 26% (32% among films), against 53% for one constant. By a split made afterwards, the 71 that are based on transition metals give 21% against 28%, with 83% of clearly different pairs in the right order, where our bar is 85%. All ten that measure over 300 µΩ cm came out at 0.4 to 0.7 of that. Only one of the 93 held nitrogen, and none was a boride or phosphide of an early transition metal.", "at_300_k_microohm_cm": 171.0, "at_other_broadenings_microohm_cm": {"0.05 eV": 177.0, "0.2 eV": 165.0, "0.4 eV": 158.0}, "notes_on_the_results": {"cautions": ["Among the checked alloys that were calculated at 100 to 200 µΩ cm, one constant did as well as this method (22%), so a small difference from another such alloy may not be real."]}}, "density_of_states": {"method": "Our sums over the same levels, in r²SCAN without spin, by our plane-wave PAW DFT code, each broadened by exp(−x²/s²) with s = 0.15 eV, and counting both spins.", "known_error": "It wasn't checked against measurements. A measured Sommerfeld coefficient is larger than the bare one, by the electrons' coupling to vibrations and spins.", "at_the_fermi_level_per_ev_and_atom": 0.89}, "run_times": ["r²SCAN ground state and Kubo–Greenwood sums in our DFT code (100 atoms): 275 s on 16 vCPUs (AMD EPYC)."]}